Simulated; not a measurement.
{"film": "amorphous In–Ga–Zn oxide (In:Ga:Zn = 4:1:1)", "defect": "one added H", "method": "Plane-wave PAW DFT in VASP 6.6.1, with the potentials In_d, Ga_d_GW, Zn, O and H, at 450 eV, in a periodic amorphous cell of about 72 metal atoms, made self-consistent at the one k-point (¼, ¼, ¼). Each run begins with a rough one in PBEsol, which in a charged cell gives a BRMIX warning, as it starts from neutral atoms. Every run is a single point at a structure that r²SCAN relaxed in our DFT code, in a cell that a learned potential had quenched. A defect's structure is a minimum from a search about one site. It needn't be the lowest there, nor its charge the stable one. The cell has one defect for about 100 O, and a uniform background cancels any charge. Its O are matched to the perfect film's by the least movement, which also names any vacant site, and a distance from the defect is from the nearest of that site and its H. r²SCAN and LAK are meta-GGAs, and HSE06 is a screened hybrid. A hyperfine coupling, as ESR or ENDOR sees it, is between the cell's one unpaired electron and a nucleus, with the atoms at rest, scalar relativity and no spin–orbit coupling. It has an isotropic (Fermi contact) part and a dipolar one, and its principal values include both. The core's polarisation is included for O, and left out for the metals. The nuclear g-factors are 5.586 for ¹H, −0.758 for ¹⁷O, 1.231 for ¹¹⁵In, 1.344 for ⁶⁹Ga and 0.350 for ⁶⁷Zn, from PySCF's table. An atom's spin is that within its own sphere, so the atoms' spins add up to less than one, and H's small sphere holds only about 37% of a neutral H atom's. The spread is the share of the atoms over which the spin lies, by the participation ratio of their spins' sizes. The pattern's standard deviation is that in field of all the ESR lines together, resolved splittings included, from the couplings of all the cell's In, Ga and H, taken as those isotopes, over all directions, at a g of 2 and in a much greater field. It isn't one line's width, and where one nucleus gives most of it, ESR may see separate lines. In, Ga and Zn count as bonded to O within 2.65, 2.35 and 2.5 Å, and to H within 2.45, 2.2 and 2.25, and H to O within 1.3.", "film's_making": "The film is modelled by 7 cubic, periodic and stoichiometric cells of 174 atoms, with no surface and no hydrogen of their own. A learned potential cooled each from a melt, at 10 K/ps from 1,900 to 700 K, at no pressure. 1 more of this film's cells was dropped for beginning to crystallise. r²SCAN relaxed the cells to zero pressure, though a cube keeps a shear stress of about 1 GPa, and aged them: it put a vacancy (neutral, and +2) or a proton at each O, or a hydride beside each metal atom, relaxed, undid that and relaxed again, and kept any form that was over 0.04 eV lower with no O–O or metal–metal bond. A wider search can still find lower ones. A sputtered or ALD film isn't made so, and its structure may differ.", "known_errors": "Such a form is almost never the stable one, and many sites have none. Of about 2,100, 99% lay over the mean of the two neighbouring charges in HSE06, and a neutral H atom by 1.7 to 3.2 eV. In eight small radicals in r²SCAN, each element's largest principal values were on average within 3% of those of PySCF with all electrons. In another, whose spin lies in a p orbital of O, r²SCAN's isotropic part there was 50% too large, and HSE06's 4%. At a Zn with spin in its d shell, the core's term that is left out can exceed the isotropic coupling. In six defects' cells in r²SCAN, four k-points moved the largest isotropic coupling by at most 3%, though in three the gap closed, so a larger cell, which wasn't tried, might not hold the electron so. LAK's and HSE06's values are at r²SCAN's structure, and would differ at their own. No second code has repeated a film.", "lab_check": "Against the largest principal values at ten nuclei, of interstitial Zn in ZnSe, H in CaF₂, muonium in MgO and the radicals ZnH, GaO and InO, HSE06's median miss was 5%, with eight within 30%, which passes our bars of 15% and three quarters. r²SCAN's was 5%, and LAK's 6%. But the only Ga and In among them, in GaO and InO, were 46 and 68% too small in HSE06, 30 and 44% in r²SCAN, and 10 and 12% in LAK. We found no measured coupling of a vacancy, or in a film.", "series": "Hyperfine couplings: added H atoms in amorphous In–Ga–Zn oxide (In:Ga:Zn = 4:1:1)", "cell": {"name": "cell 1, site 126", "atoms_with_no_defect": "In48 Ga12 Zn12 O102", "side_Å": 13.16, "film's_density_g/cm³": 6.37}, "charge": "0", "hydrogen_is": "H on metal", "atoms_within_4_Å_of_the_defect_or_described_below,_by_their_numbers_in_this_cell,_xyz_in_Å": "H 174: 0.00 0.00 0.00; Zn 65: 1.02 -1.19 -0.89; O 148: -1.77 -0.11 0.57; Zn 61: -1.78 0.32 -1.36; Zn 69: -0.82 1.20 1.82; Ga 57: 1.81 1.48 0.16; O 91: -0.62 -1.34 -2.03; Ga 59: -1.37 -1.86 0.99; O 74: 2.31 -0.13 1.02; O 80: 0.35 2.37 0.84; O 152: 1.80 0.99 -1.61; O 126: 0.19 -2.59 0.32; O 125: -1.08 1.94 -2.12; O 162: 0.37 0.43 3.22; O 79: 2.76 -1.46 -1.63; Ga 48: 2.14 0.00 2.88; Zn 70: -1.22 -3.10 -1.41; O 158: -1.52 -1.87 2.76; O 164: -2.68 2.69 0.09; In 28: 0.73 2.02 -3.16; O 113: -2.64 -2.86 0.06; O 121: -2.54 1.66 2.53; Zn 62: -3.70 0.48 1.54", "about_this_form": ["This form is a minimum in r²SCAN, but not in HSE06. Relaxing it in HSE06 in our DFT code led to another structure, with a move of 1.2 Å and a formation energy about 2.1 eV lower, whose highest electron lies in the conduction band. All values here, HSE06's included, are at r²SCAN's structure."], "electrons": "one fewer than O²⁻, OH⁻, H⁻ and H₂ need, as with a neutral H atom or a hole on O", "energy_over_the_mean_of_the_two_neighbouring_charges'_forms_(at_−1,_the_one_that_was_searched_as_H⁻_on_metal)_in_HSE06_in_dft,_which_is_positive_if_this_form_is_never_the_stable_one_eV": 2.2, "spin's_spread": {"r²SCAN": 0.034, "LAK": 0.033, "HSE06": 0.03}, "atom_with_the_most_spin_in_its_sphere": {"r²SCAN": "H 174", "LAK": "H 174", "HSE06": "H 174"}, "nuclei,_which_are_any_H_and_the_atoms_with_the_most_spin_or_contact_density": [{"nucleus": "¹H of atom 174", "neighbours_(and_how_many_O_each_metal_has)": "Zn at 1.81 Å (4 O); nearest O at 1.86 and 2.51 Å", "spin_in_s,_p_and_d": {"r²SCAN": "0.234 0.002 0.000", "LAK": "0.237 0.002 0.000", "HSE06": "0.250 0.002 0.000"}, "isotropic_coupling_MHz": {"r²SCAN": 914, "LAK": 915, "HSE06": 956}, "principal_values_MHz": {"r²SCAN": [912, 913, 917], "LAK": [913, 914, 918], "HSE06": [954, 955, 959]}}, {"nucleus": "¹⁷O of atom 148", "neighbours_(and_how_many_O_each_metal_has)": "Ga at 1.85 Å (4 O), Zn at 1.97 Å (4 O), Zn at 2.05 Å (4 O), Zn at 2.24 Å (4 O); H at 1.86 Å", "from_the_defect_Å": 1.87, "in_the_perfect_film": "Ga at 1.83 Å (4 O), Zn at 1.94 Å (4 O), Zn at 2.01 Å (4 O), Zn at 2.19 Å (4 O)", "moved_from_there_Å": 0.02, "spin_in_s,_p_and_d": {"r²SCAN": "0.009 0.164 0.000", "LAK": "0.009 0.183 0.000", "HSE06": "0.009 0.166 0.000"}, "isotropic_coupling_MHz": {"r²SCAN": -74, "LAK": -82, "HSE06": -71}, "principal_values_MHz": {"r²SCAN": [-42, -42, -139], "LAK": [-48, -48, -149], "HSE06": [-38, -38, -136]}}, {"nucleus": "⁶⁷Zn of atom 65", "neighbours": "O at 1.91, 2.00, 2.03 and 2.43 Å; H at 1.81 Å; nearest metal Ga at 2.98 Å", "from_the_defect_Å": 1.81, "in_the_perfect_film": "O at 1.90, 1.97, 1.99 and 2.39 Å; nearest metal Zn at 2.94 Å", "moved_from_there_Å": 0.14, "spin_in_s,_p_and_d": {"r²SCAN": "0.006 0.021 0.043", "LAK": "0.006 0.021 0.043", "HSE06": "0.008 0.024 0.036"}, "isotropic_coupling_MHz": {"r²SCAN": 21.7, "LAK": 22.3, "HSE06": 28.6}, "principal_values_MHz": {"r²SCAN": [11.6, 13.8, 39.7], "LAK": [11.9, 14.1, 40.7], "HSE06": [18.8, 20.7, 46.4]}}, {"nucleus": "¹⁷O of atom 152", "neighbours_(and_how_many_O_each_metal_has)": "Ga at 1.84 Å (4 O), Ga at 1.97 Å (4 O), In at 2.15 Å (5 O), Zn at 2.43 Å (4 O)", "from_the_defect_Å": 2.61, "in_the_perfect_film": "Ga at 1.83 Å (4 O), Ga at 1.98 Å (4 O), In at 2.16 Å (5 O), Zn at 2.39 Å (4 O)", "moved_from_there_Å": 0.12, "spin_in_s,_p_and_d": {"r²SCAN": "0.003 0.050 0.000", "LAK": "0.003 0.050 0.000", "HSE06": "0.003 0.047 0.000"}, "isotropic_coupling_MHz": {"r²SCAN": -21.4, "LAK": -23.5, "HSE06": -19.9}, "principal_values_MHz": {"r²SCAN": [-11.3, -11.5, -41.2], "LAK": [-14.0, -14.1, -42.3], "HSE06": [-10.2, -10.5, -39.1]}}, {"nucleus": "⁶⁷Zn of atom 62", "neighbours": "O at 1.86, 1.93, 1.97 and 2.24 Å; nearest metal Zn at 2.99 Å", "from_the_defect_Å": 4.04, "in_the_perfect_film": "O at 1.87, 1.94, 1.99 and 2.19 Å; nearest metal Zn at 2.94 Å", "moved_from_there_Å": 0.06, "spin_in_s,_p_and_d": {"r²SCAN": "-0.001 0.004 0.009", "LAK": "-0.001 0.004 0.010", "HSE06": "0.000 0.004 0.006"}, "isotropic_coupling_MHz": {"r²SCAN": -3.3, "LAK": -4.8, "HSE06": -2.8}, "principal_values_MHz": {"r²SCAN": [0.0, -4.0, -6.0], "LAK": [-1.0, -5.5, -7.7], "HSE06": [0.0, -3.6, -4.8]}}, {"nucleus": "⁶⁹Ga of atom 59", "neighbours": "O at 1.78, 1.84, 1.85 and 1.87 Å; nearest metal Zn at 2.70 Å", "from_the_defect_Å": 2.51, "in_the_perfect_film": "O at 1.79, 1.83, 1.84 and 1.87 Å; nearest metal Zn at 2.70 Å", "moved_from_there_Å": 0.04, "spin_in_s,_p_and_d": {"r²SCAN": "-0.002 -0.004 -0.001", "LAK": "-0.003 -0.005 -0.001", "HSE06": "-0.002 -0.004 -0.001"}, "isotropic_coupling_MHz": {"r²SCAN": -37.1, "LAK": -45.0, "HSE06": -36.9}, "principal_values_MHz": {"r²SCAN": [-36.2, -36.6, -38.6], "LAK": [-43.6, -44.0, -47.4], "HSE06": [-36.0, -36.4, -38.3]}}, {"nucleus": "⁶⁹Ga of atom 57", "neighbours": "O at 1.83, 1.84, 1.84 and 1.89 Å; nearest metal Zn at 2.98 Å", "from_the_defect_Å": 2.34, "in_the_perfect_film": "O at 1.83, 1.83, 1.83 and 1.88 Å; nearest metal Zn at 3.07 Å", "moved_from_there_Å": 0.03, "spin_in_s,_p_and_d": {"r²SCAN": "-0.003 -0.004 0.002", "LAK": "-0.003 -0.005 0.002", "HSE06": "-0.003 -0.004 0.003"}, "isotropic_coupling_MHz": {"r²SCAN": -47.6, "LAK": -51.0, "HSE06": -50.5}, "principal_values_MHz": {"r²SCAN": [-45.7, -47.9, -49.3], "LAK": [-48.8, -51.3, -52.9], "HSE06": [-48.3, -51.0, -52.2]}}, {"nucleus": "⁶⁷Zn of atom 61", "neighbours": "O at 1.92, 1.93, 1.97 and 2.13 Å; nearest metal Zn at 3.09 Å", "from_the_defect_Å": 2.26, "in_the_perfect_film": "O at 1.93, 1.93, 1.94 and 2.14 Å; nearest metal Zn at 3.10 Å", "moved_from_there_Å": 0.05, "spin_in_s,_p_and_d": {"r²SCAN": "-0.003 -0.004 0.005", "LAK": "-0.003 -0.004 0.005", "HSE06": "-0.003 -0.004 0.004"}, "isotropic_coupling_MHz": {"r²SCAN": -13.0, "LAK": -13.4, "HSE06": -13.2}, "principal_values_MHz": {"r²SCAN": [-11.9, -13.2, -14.0], "LAK": [-12.1, -13.7, -14.3], "HSE06": [-12.2, -13.5, -13.9]}}], "ESR_pattern's_standard_deviation_mT": {"whole": {"r²SCAN": 16.7, "LAK": 16.7, "HSE06": 17.4}, "without_the_nucleus_that_adds_most": {"r²SCAN": 3.3, "LAK": 3.5, "HSE06": 3.2}}, "run_times": ["r²SCAN single point with spin, and hyperfine couplings, in VASP (175 atoms): 2,153 s on 16 vCPUs (AMD EPYC).", "LAK single point with spin, and hyperfine couplings, in VASP (175 atoms): 1,508 s on 16 vCPUs (Intel Xeon).", "HSE06 single point with spin, and hyperfine couplings, in VASP (175 atoms): 5,244 s on 32 vCPUs (AMD EPYC)."]}